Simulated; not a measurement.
{"formula": "BiTaTe2", "space_group": "P1", "property": "plasma frequency and Fermi velocity", "method": {"name": "r²SCAN+rVV10", "program": "The DFT code and BoltzTraP2 26.3.1", "known_error": "In our tests on 28 metals, its plasma frequencies missed the measured ones by 13% in the median and were mostly too high, most of all in the magnets Fe and FeSn, at 1.7 and 2.6 times the measured."}, "notes": ["BoltzTraP2 interpolated the bands from 3602 irreducible k-points. The sums over the Fermi surface are at 300 K, without spin–orbit coupling. The plasma frequency is Drude's, unscreened. All electrons are taken to have one mean free path λ, which isn't calculated. Correlations that make electrons heavier are left out."], "caution": "Some of these results are doubtful; see the notes after them.", "structure": {"cell": {"a": 3.534, "b": 6.631, "c": 9.925, "alpha": 84.41, "beta": 88.83, "gamma": 89.47}, "sites": [["Bi", "1a", 0, 0, 0], ["Bi", "1a", 0.1272, 0.5505, 0.0712], ["Ta", "1a", 0.1627, 0.1232, 0.5065], ["Ta", "1a", 0.6649, 0.76, 0.518], ["Te", "1a", 0.1484, 0.8276, 0.7232], ["Te", "1a", 0.1693, 0.5282, 0.3705], ["Te", "1a", 0.6531, 0.3476, 0.6654], ["Te", "1a", 0.6815, 0.0514, 0.3011]], "relaxed_in": "r²SCAN+rVV10", "starting_structure": "a calculated one from the Alexandria database"}, "values": {"plasma_frequency_eV": 2.98, "rms_fermi_velocity_1e5_m_per_s": 5.95, "resistivity_times_mean_free_path_1e-16_ohm_m2": 38.3, "lowest_plasma_frequency_eV": 0.88, "highest_plasma_frequency_eV": 4.96, "resistivity_times_mean_free_path_along_best_axis_1e-16_ohm_m2": 15.0, "resistivity_times_mean_free_path_along_worst_axis_1e-16_ohm_m2": 273}, "ground_state": {"method": "r²SCAN+rVV10", "program": "dft", "energy_above_hull_meV_per_atom": 76, "magnetic_order": "none"}, "notes_on_the_results": {"notes": ["The plasma frequency is 4.96 eV along a, 1.13 at 9° from the normal to the ac plane and 0.88 at 9° from c, with a root mean square of 2.98. On their own k-mesh, these sums have 0.28 states per eV and atom at the Fermi level.", "The resistivity times λ is 15.0 × 10⁻¹⁶ Ω m² along a, 125 at 8° from the normal to the ac plane and 273 at 8° from c, with a harmonic mean of 38.3.", "Its free electrons move almost only along one direction. Such a metal often opens a gap by a Peierls distortion, which needs a larger cell or less symmetry than the relaxation allows."]}, "run_times": {"this_property": ["r²SCAN+rVV10 single point with band energies, 8 runs (8 atoms, 192 k-points): from 18 s (bands at 320 k-points) to 99 s (bands at 1,801 k-points) on 16 vCPUs, summing to 6.9 min.", "BoltzTraP2, band interpolation and Boltzmann transport, 3 runs (8 atoms, 5 bands): from 4 s (170 irreducible k-points) to 11 s (1,250 irreducible k-points) on 4 vCPUs (AMD EPYC), summing to 19 s.", "BoltzTraP2, band interpolation and Boltzmann transport (8 atoms, 5 bands, 3,602 irreducible k-points): 25 s on 32 vCPUs (AMD EPYC).", "Together these used 2.1 vCPU-hours."]}}